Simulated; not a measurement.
{"formula": "Au4Br3Cl", "space_group": "Cmm2", "property": "band gap", "method": {"name": "HSE06, without phonons or spin–orbit coupling, but for the values that name the coupling", "program": "dft", "known_error": "In our tests on 150 semiconductors to which it gave 1 to 4 eV, HSE06 missed the measured gap by 0.3 eV on average, and was up to about 1 eV too narrow in ionic ones."}, "notes": ["The change that spin–orbit coupling makes to the gap is from HSE06 made self-consistent with it."], "values": {"band_gap_eV": 2.54, "gap_type": "direct", "valence_top_at": "Γ", "conduction_bottom_at": "Γ", "least_direct_gap_eV": 2.54, "band_gap_with_spin_orbit_eV": 2.5, "least_direct_gap_with_spin_orbit_eV": 2.5}, "structure": {"cell": {"a": 5.888, "b": 5.912, "c": 12.176}, "sites": [["Au", "4d", 0.2505, 0, 0], ["Au", "4e", 0, 0.2503, 0.4865], ["Br", "2a", 0, 0, 0.163], ["Br", "2a", 0, 0, 0.6481], ["Br", "2b", 0, 0.5, 0.8361], ["Cl", "2b", 0, 0.5, 0.3357]], "relaxed_in": "r²SCAN+rVV10", "starting_structure": "a calculated one from the Open Quantum Materials Database"}, "ground_state": {"method": "r²SCAN+rVV10", "program": "dft", "energy_above_hull_meV_per_atom": 12, "band_gap_eV": 1.8, "band_gap_with_spin_orbit_eV": 1.74, "magnetic_order": "none"}, "run_times": {"this_property": ["HSE06 single point with band energies, 2 runs (8 atoms): 5 s (16 k-points, bands at 1 k-point) and 12 s (50 k-points, bands at 5 k-points) on 16 vCPUs (Intel Xeon).", "HSE06+SOC single point with band energies (8 atoms, 16 k-points, bands at 1 k-point): 55 s on 16 vCPUs (Intel Xeon).", "Together these used 19 vCPU-minutes."]}}